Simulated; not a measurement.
{"material": "AlN with Mg on 12.5% of the cation sites and Zr on 12.5% of the cation sites, with the dopants confined to every second basal plane, stress-free", "series": ["AlN with 6 Mg on cation sites and 6 Zr on cation sites, in a cell of 48 formula units, stress-free: the dopants' arrangement changes", "AlN with n Mg on cation sites and n Zr on cation sites, in a cell of 48 formula units, with the dopants confined to every second basal plane, stress-free: the number n changes"], "method": "Plane-wave PAW DFT in our DFT code, with static nuclei, in a neutral periodic cell of 48 formula units, Al36Mg6Zr6N48. Structures were searched with the learned potential PET-MAD, which also proposed the steps, and relaxed on r²SCAN+rVV10's forces at the k-point (¼, ¼, ¼). Values in r²SCAN, PBEsol and LDA are each relaxed again in that functional, on its own lattice, and HSE06's are single points on the r²SCAN+rVV10 structures. Energies, gaps and charges are taken on four k-points that include Γ, after a search for lower electronic states, which also tries spin in the main method, and in the others if the gap is narrow. A gap is between the last filled and the first empty level there, a defect's included. The smooth cutoff is centred at 570 eV, or 510 eV in HSE06. The cell's size and c/a are free, and it keeps its hexagonal or cubic shape. Coordinations are Hoppe's effective ones, with their weighted bond lengths. The layered structure is the wurtzite's own cell, relaxed with each column's mean buckling held at zero, so it needn't be a minimum. Rock salt and zinc blende have a quasi-random arrangement of their own. Two cells' levels are lined up by the mean electrostatic potential at their N atoms. There is no vibrational, surface or interface energy.", "known_errors": ["The checks against measurements give mean differences, for r²SCAN+rVV10 unless another method is named. Our marks were set beforehand. A value's is in brackets, and changes between compositions or stresses have to be within 50% of their size, with 80% going the right way.", "The lattice constant a, against AlScN and GaScN films: 0.8% off on 13 values (mark 1%); the changes are 31% off; 9 of 9 go the right way. This met our marks.", "The ratio c/a, against AlScN, AlBN, GaScN and ZnMgO films: 0.9% off on 20 values (mark 1.5%); the changes are 33% off; 12 of 12 go the right way. This met our marks.", "The HSE06 gap, against AlScN, AlBN, AlYN and ZnMgO films: 12% off on 13 values (mark 10%); the changes are 39% off; 7 of 8 go the right way. This missed our marks.", "The dopant's share past which rock salt is lower than wurtzite, against where it first appears in films: 33% off on 4 values (mark 25%). This missed our marks. It's 49% against 35 to 40% in AlScN, 37% against 58% in ZnMgO, and 19% against 30% in AlCrN.", "Other dopants weren't checked, nor the effects of vacancies or strain.", "VASP's r²SCAN+rVV10 differs by 1% on 7 energies (of 339 meV per formula unit on average).", "In undoped crystals, on 33 energies (of 350 meV per formula unit on average), the differences from the RPA are 3% for r²SCAN+rVV10, 5% for r²SCAN, 9% for PBEsol, 6% for LDA and 4% for HSE06.", "A doped cell's stress-free phases are searched twice, the second time harder. So a lower form may remain.", "Another quasi-random arrangement of the dopants changed 36 energies between phases by 5% on average, and 27 meV per formula unit at most."], "energy_over_the_wurtzite_phase_meV_per_formula_unit": {"layered hexagonal (held flat)": {"r²SCAN+rVV10": 152.7, "r²SCAN": 162.5, "PBEsol": 116.8, "LDA": 113.3, "HSE06": 145.6, "methods_agree_on_the_sign": "yes"}, "rock salt": {"r²SCAN+rVV10": 157.0, "r²SCAN": 200.0, "PBEsol": 75.9, "LDA": 59.3, "HSE06": 152.9, "methods_agree_on_the_sign": "yes"}, "zinc blende": {"r²SCAN+rVV10": 41.2, "r²SCAN": 41.0, "PBEsol": 38.4, "LDA": 40.1, "HSE06": 45.6, "methods_agree_on_the_sign": "yes"}}, "lowest_of_these": {"r²SCAN+rVV10": "wurtzite", "r²SCAN": "wurtzite", "PBEsol": "wurtzite", "LDA": "wurtzite", "HSE06": "wurtzite"}, "changes": {"from": "AlN with Mg on 12.5% of the cation sites and Zr on 12.5% of the cation sites, stress-free", "the wurtzite phase's own energy, in meV per formula unit": {"r²SCAN+rVV10": 14.9, "r²SCAN": 14.6, "PBEsol": 13.6, "LDA": 13.8, "HSE06": 15.3, "methods_agree_on_the_sign": "yes"}, "the layered hexagonal (held flat) phase's energy over the wurtzite phase's, in meV per formula unit": {"r²SCAN+rVV10": 35.8, "r²SCAN": 35.9, "PBEsol": 32.6, "LDA": 34.6, "HSE06": 32.2, "methods_agree_on_the_sign": "yes"}, "the rock salt phase's energy over the wurtzite phase's, in meV per formula unit": {"r²SCAN+rVV10": -14.9, "r²SCAN": -14.6, "PBEsol": -13.6, "LDA": -13.8, "HSE06": -15.3, "methods_agree_on_the_sign": "yes"}, "the zinc blende phase's energy over the wurtzite phase's, in meV per formula unit": {"r²SCAN+rVV10": -14.9, "r²SCAN": -14.6, "PBEsol": -13.6, "LDA": -13.8, "HSE06": -15.3, "methods_agree_on_the_sign": "yes"}, "the wurtzite phase's gap, in eV": {"r²SCAN+rVV10": 0.46, "r²SCAN": 0.46, "PBEsol": 0.43, "LDA": 0.46, "HSE06": 0.48, "methods_agree_on_the_sign": "yes"}, "the wurtzite phase's last filled and first empty levels, in eV": {"HSE06": [-0.08, 0.4]}}, "phases": {"wurtzite": {"search": "PET-MAD relaxed 51 starts, of which 51 kept this phase, and r²SCAN+rVV10 refined 2.", "r²SCAN+rVV10": {"a_A": 3.199, "c_A": 5.065, "c_over_a": 1.584, "mean_u": 0.3849, "least_and_most_buckling_of_a_column_A": [0.39, 0.66], "volume_per_cation_site_A3": 22.44, "by_element": {"Al": {"coordination": 3.9, "bond_A": 1.905, "bader_charge_e": 2.49}, "Mg": {"coordination": 3.9, "bond_A": 2.026, "bader_charge_e": 1.69}, "Zr": {"coordination": 3.9, "bond_A": 2.046, "bader_charge_e": 2.29}, "N": {"coordination": 3.9, "bond_A": 1.931, "bader_charge_e": -2.37}}}, "r²SCAN": {"a_A": 3.203, "c_A": 5.074}, "PBEsol": {"a_A": 3.206, "c_A": 5.066}, "LDA": {"a_A": 3.181, "c_A": 5.023}, "gap_eV": {"r²SCAN+rVV10": 2.68, "r²SCAN": 2.69, "PBEsol": 2.3, "LDA": 2.29, "HSE06": 3.49}}, "layered hexagonal (held flat)": {"r²SCAN+rVV10": {"a_A": 3.388, "c_A": 4.273, "c_over_a": 1.261, "mean_u": 0.5, "least_and_most_buckling_of_a_column_A": [0.0, 0.0], "volume_per_cation_site_A3": 21.23, "by_element": {"Al": {"coordination": 4.5, "bond_A": 1.971, "bader_charge_e": 2.51}, "Mg": {"coordination": 4.7, "bond_A": 2.05, "bader_charge_e": 1.71}, "Zr": {"coordination": 4.9, "bond_A": 2.077, "bader_charge_e": 2.33}, "N": {"coordination": 4.5, "bond_A": 1.994, "bader_charge_e": -2.39}}}, "r²SCAN": {"a_A": 3.392, "c_A": 4.279}, "PBEsol": {"a_A": 3.397, "c_A": 4.27}, "LDA": {"a_A": 3.371, "c_A": 4.232}, "gap_eV": {"r²SCAN+rVV10": 1.63, "r²SCAN": 1.66, "PBEsol": 1.24, "LDA": 1.21, "HSE06": 2.38}, "last_filled_and_first_empty_levels'_shifts_from_the_wurtzite_phase_eV": {"HSE06": [0.49, -0.63]}}, "rock salt": {"search": "PET-MAD relaxed 51 starts, of which 51 kept this phase, and r²SCAN+rVV10 refined 2.", "r²SCAN+rVV10": {"a_A": 4.167, "volume_per_cation_site_A3": 18.09, "by_element": {"Al": {"coordination": 5.8, "bond_A": 2.049, "bader_charge_e": 2.53}, "Zr": {"coordination": 5.9, "bond_A": 2.153, "bader_charge_e": 2.36}, "Mg": {"coordination": 5.8, "bond_A": 2.142, "bader_charge_e": 1.71}, "N": {"coordination": 5.8, "bond_A": 2.071, "bader_charge_e": -2.41}}}, "r²SCAN": {"a_A": 4.172}, "PBEsol": {"a_A": 4.172}, "LDA": {"a_A": 4.138}, "gap_eV": {"r²SCAN+rVV10": 2.07, "r²SCAN": 2.1, "PBEsol": 1.61, "LDA": 1.58, "HSE06": 2.78}, "last_filled_and_first_empty_levels'_shifts_from_the_wurtzite_phase_eV": {"HSE06": [0.07, -0.63]}}, "zinc blende": {"search": "PET-MAD relaxed 51 starts, of which 51 kept this phase, and r²SCAN+rVV10 refined 2.", "r²SCAN+rVV10": {"a_A": 4.483, "volume_per_cation_site_A3": 22.52, "by_element": {"Al": {"coordination": 4.0, "bond_A": 1.903, "bader_charge_e": 2.49}, "Zr": {"coordination": 4.0, "bond_A": 2.052, "bader_charge_e": 2.25}, "Mg": {"coordination": 4.0, "bond_A": 2.058, "bader_charge_e": 1.69}, "N": {"coordination": 3.9, "bond_A": 1.931, "bader_charge_e": -2.36}}}, "r²SCAN": {"a_A": 4.489}, "PBEsol": {"a_A": 4.49}, "LDA": {"a_A": 4.454}, "gap_eV": {"r²SCAN+rVV10": 2.51, "r²SCAN": 2.53, "PBEsol": 2.09, "LDA": 2.09, "HSE06": 3.22}, "last_filled_and_first_empty_levels'_shifts_from_the_wurtzite_phase_eV": {"HSE06": [-0.27, -0.55]}}}, "r²SCAN+rVV10_structure_of_the_wurtzite_phase": {"cell_A": [[9.596, 0.0, 0.0], [0.0, 11.08, 0.0], [0.0, 0.0, 10.13]], "fractional_positions": {"Al": "0.9890 0.0083 0.9984; 0.1589 0.2541 0.9973; 0.9968 0.1675 0.2470; 0.1571 0.4124 0.2479; 0.9923 0.0069 0.5008; 0.1575 0.2457 0.4999; 0.9977 0.1686 0.7513; 0.1604 0.4129 0.7550; 0.9905 0.6600 0.2552; 0.1618 0.9261 0.2542; 0.9892 0.4915 0.5010; 0.9928 0.6612 0.7481; 0.1631 0.9267 0.7491; 0.3341 0.1772 0.2560; 0.5084 0.4114 0.2468; 0.5080 0.2471 0.4993; 0.3323 0.1755 0.7458; 0.5060 0.4160 0.7559; 0.3327 0.6620 0.2516; 0.5054 0.9246 0.2570; 0.3322 0.6616 0.7538; 0.5051 0.9238 0.7484; 0.8294 0.2496 0.9953; 0.6674 0.1662 0.2509; 0.8338 0.4130 0.2488; 0.6747 0.0053 0.5004; 0.8334 0.2484 0.4992; 0.6698 0.1684 0.7513; 0.8322 0.4118 0.7521; 0.6711 0.4913 0.9958; 0.6770 0.6601 0.2520; 0.8326 0.9163 0.2529; 0.6775 0.4919 0.5017; 0.8336 0.7510 0.5005; 0.6760 0.6593 0.7501; 0.8354 0.9186 0.7518", "Mg": "0.9943 0.4920 0.9989; 0.5080 0.2568 0.9964; 0.3334 0.0154 0.5032; 0.3309 0.4869 0.0040; 0.6807 0.0061 0.0007; 0.8358 0.7526 0.0002", "Zr": "0.1546 0.7512 0.0000; 0.1571 0.7562 0.4966; 0.3361 0.0122 0.9924; 0.5102 0.7442 0.9989; 0.3329 0.4812 0.4874; 0.5107 0.7526 0.4988", "N": "0.9978 0.0010 0.1898; 0.1641 0.2484 0.1894; 0.9953 0.1659 0.4371; 0.1449 0.4069 0.4381; 0.9996 0.0033 0.6874; 0.1625 0.2498 0.6868; 0.9981 0.1691 0.9404; 0.1622 0.4069 0.9346; 0.9971 0.4995 0.2035; 0.1639 0.7503 0.2149; 0.9870 0.6570 0.4447; 0.1541 0.9296 0.4389; 0.9973 0.4979 0.6882; 0.1668 0.7531 0.7034; 0.9989 0.6619 0.9286; 0.1536 0.9292 0.9366; 0.3336 0.0032 0.2043; 0.5020 0.2481 0.2019; 0.3319 0.1904 0.4419; 0.5220 0.4097 0.4374; 0.3345 0.0035 0.7109; 0.5015 0.2521 0.6882; 0.3226 0.1809 0.9316; 0.5095 0.4275 0.9353; 0.3326 0.4953 0.2210; 0.5020 0.7488 0.2126; 0.3332 0.6646 0.4398; 0.5106 0.9258 0.4430; 0.3317 0.4993 0.6932; 0.5018 0.7484 0.7056; 0.3298 0.6653 0.9386; 0.5078 0.9163 0.9336; 0.6689 0.9998 0.2052; 0.8325 0.2492 0.1897; 0.6712 0.1662 0.4425; 0.8325 0.4101 0.4390; 0.6694 0.0004 0.6879; 0.8354 0.2494 0.6862; 0.6764 0.1710 0.9310; 0.8241 0.4080 0.9351; 0.6694 0.4991 0.1895; 0.8341 0.7501 0.2053; 0.6814 0.6559 0.4405; 0.8353 0.9152 0.4445; 0.6696 0.4984 0.6866; 0.8328 0.7502 0.6875; 0.6752 0.6530 0.9331; 0.8468 0.9196 0.9323"}}, "run_times": ["one phase's search with PET-MAD, and its r²SCAN+rVV10 relaxations in our DFT code, 6 runs (96 atoms): 128 to 313 s each on 8 vCPUs (AMD EPYC, Intel Xeon).", "one route's r²SCAN+rVV10 relaxations and elastic bands in our DFT code, with starts and steps from PET-MAD (96 atoms): 578 s on 8 vCPUs (AMD EPYC 9755).", "r²SCAN+rVV10 single points in our DFT code, with a search for lower electronic states and Bader charges (96 atoms): 602 s on 8 vCPUs (AMD EPYC 9755).", "the phases, bands and saddle relaxed again in r²SCAN, in our DFT code, with steps from PET-MAD (96 atoms): 430 s on 8 vCPUs (AMD EPYC 9755).", "r²SCAN single points in our DFT code, with a search for lower electronic states (96 atoms): 320 s on 8 vCPUs (AMD EPYC 9755).", "the phases, bands and saddle relaxed again in PBEsol, in our DFT code, with steps from PET-MAD (96 atoms): 362 s on 8 vCPUs (AMD EPYC 9755).", "PBEsol single points in our DFT code, with a search for lower electronic states (96 atoms): 73 s on 8 vCPUs (AMD EPYC 9755).", "the phases, bands and saddle relaxed again in LDA, in our DFT code, with steps from PET-MAD (96 atoms): 324 s on 8 vCPUs (AMD EPYC 9755).", "LDA single points in our DFT code, with a search for lower electronic states (96 atoms): 53 s on 8 vCPUs (AMD EPYC 9755).", "HSE06 single points in our DFT code, with a search for lower electronic states (96 atoms): 33 s on one H100."]}